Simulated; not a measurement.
{"formula": "NbRhGe", "space_group": "F-43m", "property": "point defect", "of": {"defect": "interstitial H"}, "method": {"name": "r²SCAN supercell at one k-point, searched from several starting structures in PBEsol, corrected for its size, and set against HSE06's band edges", "program": "VASP 6.6.1, with our DFT code for the band edges and the permittivity, and pydefect 0.10.1 for the correction", "known_error": "Hydrogen's levels were 0.07 eV from measured ones on average in eight semiconductors; formation energies were 0.5 eV off for Schottky and Frenkel pairs, nearly all in halides, and a like calculation of neutral oxygen vacancies was 0.8 eV off."}, "notes": ["Charges from +1 to −1 were calculated, in a supercell of 48 atoms whose images lie 10.3 Å apart. There, at one mean-value k-point, away from Γ, VASP relaxed twelve defect structures with PBEsol, and then, with r²SCAN, the best at each charge that the defect held. A relaxation stops, often at its first step in the second functional, once it is predicted to gain under 4 meV more in the first or 8 meV in the second, and that gain is counted. One that runs out of steps may have up to 50 meV left. The size correction (after Kumagai and Oba) uses a static permittivity of 29.", "This method can miss carriers that trap themselves on low-spin Co in its oxides, so it may miss one on Rh here, and a shallow level may in truth be deep.", "H₂ is taken as no richer than at 1000 K and 1 bar, and all else is at 0 K.", "Only its likeliest places were calculated, so a lower one may have been missed. Only the nearest neighbours are listed, so longer bonds may be left out.", "The remaining notes are on the crystal's structure and ground state.", "In an intermetallic compound, boride, carbide or silicide of a transition metal, the gap in r²SCAN can be too wide as well as too narrow."], "caution": "The crystal's structure or ground state is in some doubt; see the notes after the results.", "values": {"host_band_gap_eV": 1.34, "stable_charges": [1, 0], "transition_levels": [{"charges": "+1/0", "above_valence_band_eV": 1.34, "below_conduction_band_eV": 0.0, "kind": "shallow donor"}], "formation_energy_with_fermi_level_at_valence_band_top_eV": {"+1": 0.61, "0": 1.95, "-1": 3.38}, "formation_energy_with_fermi_level_in_mid_gap_eV": 1.28, "growth_for_these_energies": {"favours_the_defect": "most", "chemical_potentials_from_elements_at_0_K_eV": {"H": -0.71}, "in_equilibrium_with": ["H₂ gas at 1000 K and 1 bar"]}}, "structure": {"cell": {"a": 5.94}, "sites": [["Nb", "4a", 0, 0, 0], ["Rh", "4c", 0.25, 0.25, 0.25], ["Ge", "4b", 0.5, 0.5, 0.5]], "relaxed_in": "r²SCAN", "starting_structure": "a guess, made by putting other elements into a known structure and scaling its cell"}, "ground_state": {"method": "r²SCAN", "program": "our DFT code", "energy_above_hull_meV_per_atom": 7, "magnetic_order": "none"}, "notes_on_the_results": {"notes": ["Aligned by the mean electrostatic potential, HSE06's valence-band top lies 0.30 eV below r²SCAN's, and its conduction-band bottom 0.17 eV above r²SCAN's, whose gap is 0.87 eV with the supercell's settings. Unless it is said below, a deep level stays put while those edges move, so its depth changes by that edge's shift.", "The level (+1/0) is shallow: no deeper state of its electron was found by a search that began in PBEsol, and a hydrogen-like model with a calculated band mass of 0.24 free-electron masses binds it by under 0.01 eV. No negative state was found to be stable in the gap (though the crossing (+1/−1) lies only 0.04 eV inside the conduction band).", "At a charge of +1, it has 1 Rh at 1.66 Å.", "At a charge of −1 it or the atoms near it can rearrange, but the best such structure that was found misses being stable by 0.09 eV where it comes nearest: it has 1 Nb at 1.86 Å.", "The remaining notes are on the crystal's structure and ground state.", "The crystal lies 7 meV per atom above another structure of this formula, one from the Materials Project in space group Pnma."]}, "run_times": {"this_property": ["Our DFT code, r²SCAN single point (3 atoms, 6×6×6 k-mesh): 5 s on 4 vCPUs (Intel Xeon).", "Our DFT code, HSE06 single point with band energies (3 atoms, 7×7×7 k-mesh, bands at 3 k-points): 23 s on 16 vCPUs (Intel Xeon).", "Our DFT code, r²SCAN single point with band energies (3 atoms, 7×7×7 k-mesh, bands at 4 k-points): 6 s on 4 vCPUs (Intel Xeon).", "Our DFT code, r²SCAN DFPT Γ-point phonons, permittivity and Born charges with their ground state (3 atoms, 432 k-points, 1,024-point k-mesh for the density and further k-points of its own for the field's response): 32 s on 4 vCPUs (Intel Xeon).", "pydefect, finite-size charge corrections, 12 runs: 2 to 3 s each on 4 vCPUs (AMD EPYC), summing to 25 s.", "Its runs, timed or not, include those on the perfect crystal, and any on an element, but not those behind its hull of competing phases."]}}